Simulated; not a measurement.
{"formula": "MgH2", "space_group": "P4_2/mnm", "property": "relaxed structure and ground state", "method": {"name": "PBE0", "program": "dft", "in_general": "The crystal is relaxed with density functional theory in a plane-wave PAW code, using PBE0, a hybrid functional with a quarter of exact exchange, with spin. DFT starts from a learned potential's guess (PET-MAD or PET-OMat) where that lies near the starting structure, and from the starting structure too where the guess goes far. A few collinear magnetic orders are tried wherever a moment survives, and the relaxation keeps the starting symmetry unless such an order lowers it. All this is at 0 K, for perfectly ordered crystals, without zero-point energy, spin–orbit coupling, a Hubbard U or long-range dispersion forces. Here r²SCAN relaxes each crystal first and searches its magnetic orders. PBE0 then relaxes it again on a coarser k-mesh, and its energy is corrected to the usual mesh by the change that r²SCAN shows between the two. In HSE06, where we tested it, that leaves an error of about 2 meV per atom in an insulator, and up to 20 in a metal. Where both functionals give a crystal no moments and a gap of over 0.15 eV, and r²SCAN shows that the coarser mesh displaces its structure, that is corrected in the same way."}, "values": {"volume_Å3_per_atom": 10.06, "density_g_per_cm3": 1.45, "formation_energy_eV_per_atom": -0.232, "band_gap_eV": 5.57, "least_direct_gap_eV": 6.52, "magnetic_order": "none"}, "structure": {"cell": {"a": 4.487, "c": 2.999}, "sites": [["Mg", "2a", 0, 0, 0], ["H", "4f", 0.3045, 0.3045, 0]], "relaxed_in": "PBE0", "starting_structure": "a measured one from the Crystallography Open Database", "before_relaxation": {"space_group": "P4_2/mnm", "cell": {"a": 4.517, "c": 3.021}, "sites": [["Mg", "2a", 0, 0, 0], ["H", "4f", 0.306, 0.306, 0]]}}, "measured": ["Measured at an unlisted temperature: a = 4.517 Å and c = 3.021 Å (Ellinger et al., Journal of the American Chemical Society 77, 2647, 1955; COD 4124639). The relaxed volume is 2.0% smaller. In the measured cell, the relaxed fractional coordinates put every atom within 0.01 Å of its measured place."], "notes_on_the_results": {"notes": ["Relaxed MgH₂: space group P4_2/mnm, 6 atoms in the primitive cell, 10.06 Å³ per atom, 1.45 g/cm³", "Neighbours: Mg has 6 H (2 at 1.93 and 4 at 1.95 Å) [MgH₆ octahedron, angles 79 to 101°]. H has 3 Mg (1 at 1.93 and 2 at 1.95 Å). The shortest Mg–Mg distance is 3.00 Å.", "Formation energy: −0.232 eV per atom, from hcp Mg (space group P6_3/mmc) and H₂ molecules.", "Magnetism: no moments.", "r²SCAN had relaxed the crystal to 10.04 Å³ per atom.", "Band gap (PBE0): 5.57 eV, indirect, from a point near k = (0.14, 0.14, 0.04) to a point near k = (0.4, 0.4, 0.5). The least direct gap is 6.52 eV, at a point near k = (0.36, 0.36, 0.5). On this structure r²SCAN's gap is 4.38 eV, and its least direct gap is 5.25 eV. Here k is in the reciprocal axes of the conventional cell."]}, "run_times": {"this_calculation": ["r²SCAN single point, 4 runs (6 atoms): from 1 s (54 k-points) to 5 s (144 k-points, spin-polarised) on 4 vCPUs, summing to 10 s.", "r²SCAN relaxation (6 atoms, 144 k-points, 5 steps): 6 s on 4 vCPUs (Intel Xeon Platinum 8488C).", "PBE0 relaxation (6 atoms, 54 k-points, 3 steps): 7 s on 16 vCPUs (Intel Xeon).", "r²SCAN single point with band energies, 3 runs (6 atoms, 144 k-points): from 1 s (bands at 15 k-points) to 2 s (bands at 120 k-points) on 4 vCPUs (AMD EPYC), summing to 4 s.", "PBE0 single point with band energies (6 atoms, 108 k-points, bands at 5 k-points): 12 s on 16 vCPUs (AMD EPYC).", "Together these used 6.4 vCPU-minutes."]}}